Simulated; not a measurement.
{"series": "Mo(CH3)Cl4*, on the clean faces of conductors", "what_changes": "the face", "about": "These values are gathered from the members' own records, and the series may have further members that aren't given here. A pair of members is compared in the methods that have both. The methods disagree on it if two put it in opposite orders, each by more than any stated margin, and it's otherwise too close to tell if one is within that margin. Signs are counted likewise. A percentage is null where the mean size is within the margin. Agreement between methods doesn't show that they're right.", "quantities": [{"quantity": "the energy of Mo(solid) + CH4(g) + 4 HCl(g) → Mo(CH3)Cl4* + 2.5 H2(g), in eV", "methods_and_checks": ["Plane-wave PAW DFT. rev-vdW-DF2 made the structures and vibrations, from starts that learned potentials proposed, and r²SCAN+rVV10, optB88-vdW and RPBE are single points on those structures. optB88-vdW is close kin to rev-vdW-DF2, so their agreement shows little, and RPBE has no dispersion, so it binds large fragments too weakly. A star marks what is adsorbed. Each fragment is alone in its cell on a clean face, where a film that grows is crowded and rough. Energies are electronic, with no zero-point energy unless they say so. Against 9 binding energies of H, O and small molecules on Ru, Rh and Ir, derived from measurements, the mean absolute error was 0.33 eV (29% of the mean size) in rev-vdW-DF2, 0.49 (43%) in r²SCAN+rVV10, 0.33 (29%) in optB88-vdW and 0.29 (25%) in RPBE. In rev-vdW-DF2, all of them were too strong. RPBE's error is mostly that of NH₃ and two alkanes, which it binds too weakly or not at all. In rev-vdW-DF2, 7 differences between them of over 0.2 eV (0.61 on average) were 25% off, and 100% had the right sign. So rev-vdW-DF2 missed our pass mark (0.2 eV and 25%, with differences under 50% off and 85% right in sign). Trends between faces are barely tested. No measured case had a halogen, a precursor or a large ligand, or was on Mo or a compound. In all 26 whole reactions that were checked against tabulated enthalpies (of metal halides, carbonyls and RuO₄), all four methods put the way from the gaseous precursor to the film too far uphill, by a mean 1.6 to 1.9 eV a molecule (47% to 57% of the mean size). Their spread doesn't show this error, and how it's shared among the steps is unknown."], "members": [{"member": "Mo(111)", "note": "In DFT 4 of its 5 starts didn't stay whole, and the lowest of those became Mo(CH3)Cl* + 3 Cl*, so this minimum may be a high and short-lived one, whose energy is no guide to how strongly the face binds it.", "rev-vdW-DF2": -6.2, "r²SCAN+rVV10": -6.82, "optB88-vdW": -6.42, "RPBE": -3.99}, {"member": "Mo(321)", "note": "In DFT 2 of its 3 starts didn't stay whole, and the lowest of those became Mo(CH3)* + 4 Cl*, so this minimum may be a high and short-lived one, whose energy is no guide to how strongly the face binds it.", "rev-vdW-DF2": -5.67, "r²SCAN+rVV10": -6.14, "optB88-vdW": -5.94, "RPBE": -3.59}], "agreement": {"margin": 0.05, "all methods but RPBE": {"on_each_member's_sign": {"agree": 2, "disagree": 0}, "on_each_pair's_order": {"agree": 1, "disagree": 0}}, "all methods": {"on_each_member's_sign": {"agree": 2, "disagree": 0}, "on_each_pair's_order": {"agree": 1, "disagree": 0}}, "r²SCAN+rVV10 against rev-vdW-DF2": {"on_each_member's_sign": {"agree": 2, "disagree": 0}, "on_each_pair's_order": {"agree": 1, "disagree": 0}, "mean_difference": -0.545, "mean_absolute_difference_as_percent_of_the_mean_size": 9.2, "mean_absolute_difference_in_changes_between_members_as_percent_of_their_mean_size": 28.3}, "optB88-vdW against rev-vdW-DF2": {"on_each_member's_sign": {"agree": 2, "disagree": 0}, "on_each_pair's_order": {"agree": 1, "disagree": 0}, "mean_difference": -0.245, "mean_absolute_difference_as_percent_of_the_mean_size": 4.1, "mean_absolute_difference_in_changes_between_members_as_percent_of_their_mean_size": 9.4}, "RPBE against rev-vdW-DF2": {"on_each_member's_sign": {"agree": 2, "disagree": 0}, "on_each_pair's_order": {"agree": 1, "disagree": 0}, "mean_difference": 2.15, "mean_absolute_difference_as_percent_of_the_mean_size": 36.1, "mean_absolute_difference_in_changes_between_members_as_percent_of_their_mean_size": 24.5}}}]}